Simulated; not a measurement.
{"formula": "AgInO2", "space_group": "P6_3/mmc", "property": "Bader charges", "method": {"name": "r²SCAN, with Bader's analysis of the density", "program": "our DFT code", "known_error": "In our tests on over 100 crystals, our DFT code's and VASP's mean charges of an element differed by 0.01 e in the median, and by about 0.3 e at most, in perchlorates, where our DFT code's match a calculation with all the electrons."}, "notes": ["A Bader charge is not an oxidation state: in a salt it's usually smaller, and in an alloy it also counts how the atoms share the space.", "Our own script averages the atoms' charges, and gives any maximum of the density on a bond between two like atoms of a non-metal or metalloid to those atoms.", "The remaining notes are on the crystal's structure and ground state.", "r²SCAN puts Cu's and Ag's filled d levels too high, so such a compound's gap is typically 0.8 to 1.5 eV too narrow, and can close."], "values": {"mean_charges_e": {"Ag": 0.51, "In": 1.95, "O": -1.23}, "mean_basin_volumes_Å3": {"Ag": 21.3, "In": 11.7, "O": 13.0}}, "structure": {"cell": {"a": 3.284, "c": 12.636}, "sites": [["Ag", "2c", "1/3", "2/3", 0.25], ["In", "2a", 0, 0, 0], ["O", "4f", "1/3", "2/3", 0.0851]], "relaxed_in": "r²SCAN", "starting_structure": "a calculated one from the Open Quantum Materials Database"}, "ground_state": {"method": "r²SCAN", "program": "our DFT code", "energy_above_hull_meV_per_atom": 0, "magnetic_order": "none"}, "run_times": {"this_property": ["Our DFT code, r²SCAN single point with Bader charges (8 atoms, 363 k-points): 7 s on 4 vCPUs (AMD EPYC)."]}}